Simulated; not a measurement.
{"fragment": "NH2", "formula": "H2N", "face": "Ir(211)", "about": "Part of a network of reactions for the thermal atomic layer deposition of Ir on itself. The slab was cut from the crystal at rev-vdW-DF2's lattice (a = 3.859 Å), and is 8.5 Å thick, with its lowest 50% of atoms held. It has (111) terraces three atoms wide, between (100) steps. In rev-vdW-DF2's tests of this slab with Cl, CO and an adatom, a finer k-mesh than the energies' moved an energy of adsorption by up to 0.008 eV (0.4%), a wider cell (where the site was the same) by 0.009 eV (0.5%), and more held layers by 0.02 eV (1.2%), where the percentages are of those energies' mean size.", "method": "Plane-wave PAW DFT. rev-vdW-DF2 made the structures and vibrations, from starts that learned potentials proposed, and r²SCAN+rVV10, optB88-vdW and RPBE are single points on those structures. optB88-vdW is close kin to rev-vdW-DF2, so their agreement shows little, and RPBE has no dispersion, so it binds large fragments too weakly. A star marks what is adsorbed. Each fragment is alone in its cell on a clean face, where a film that grows is crowded and rough. Energies are electronic, with no zero-point energy unless they say so. The slab is Ir72, with its lowest 36 atoms held, in a cell of 1.09 nm² by 25 Å, with a dipole correction. Its k-mesh is 2×2 shifted for structures and 3×3 shifted for energies, which are extrapolated from a Gaussian smearing of 0.2 eV. Each energy had a search for lower electronic states. rev-vdW-DF2's also tested for a magnet, and the other methods have spin only where it found one. Free molecules and solids were relaxed in rev-vdW-DF2 too, in cells and meshes of their own, and each method has one cutoff for them and the slab. Atoms count as bonded within 1.22 times the sum of their covalent radii plus 0.1 Å, and hollows of different stacking aren't told apart. Wavenumbers are with the slab held still, so by the reduced mass the stretch of a bond to one of its atoms is too low, by up to about half where that atom is much the lighter.", "search": "The learned potential PET-MAD relaxed 32 starts, which were made by docking it at random sites. It then tried 16 changes to the lowest. Another learned potential relaxed 96 more starts. DFT relaxed 2 of the proposed structures.", "known_errors": ["Against 9 binding energies of H, O and small molecules on Ru, Rh and Ir, derived from measurements, the mean absolute error was 0.33 eV (29% of the mean size) in rev-vdW-DF2, 0.49 (43%) in r²SCAN+rVV10, 0.33 (29%) in optB88-vdW and 0.29 (25%) in RPBE. In rev-vdW-DF2, all of them were too strong. RPBE's error is mostly that of NH₃ and two alkanes, which it binds too weakly or not at all. In rev-vdW-DF2, 7 differences between them of over 0.2 eV (0.61 on average) were 25% off, and 100% had the right sign. So rev-vdW-DF2 missed our pass mark (0.2 eV and 25%, with differences under 50% off and 85% right in sign). Trends between faces are barely tested. No measured case had a halogen, a precursor or a large ligand, or was on Mo or a compound.", "A random 75 early fragments were searched again, about three times as hard and from another seed. In rev-vdW-DF2 that found a state over 0.1 eV lower (3% of a mean formation energy) in 6 of them, by at most 0.8 eV. The larger ones among them had had about 50 to 65 starts on PET-MAD, where later ones have 112."], "formation_energy_eV": {"reaction": "NH3(g) → NH2* + 0.5 H2(g)", "rev-vdW-DF2": -1.3, "r²SCAN+rVV10": -1.43, "optB88-vdW": -1.29, "RPBE": -0.83, "range": "0.60 eV, 49% of their mean size (0.14 eV without RPBE)", "signs": "agree"}, "in_rev-vdW-DF2": {"bonded": "N to 2 Ir", "bonds_to_the_slab_Å": {"N1–Ir(s)": [2.08, 2.08]}, "own_bonds_Å": {"N1–H2": 1.02, "N1–H3": 1.02}, "bader_charge_e": -0.22, "bader_charges_e": {"N1": -1.0, "H2": 0.39, "H3": 0.39}, "work_function_eV": {"clean": 5.53, "with_it": 4.97}, "d_band_centre_of_the_bonded_atoms_when_clean_eV": -1.9, "largest_move_of_a_slab_atom_Å": 0.06, "wavenumbers_cm-1": "93 352 507 675 754 788 1494 3358 3450", "poses_and_their_eV_above_it_on_the_structures_mesh": [["N to 2 Ir", 0.0], ["N to 2 Ir", 0.52]], "structure_Å": "N1 0.00 0.00 1.58; H2 0.60 0.73 1.97; H3 -0.43 -0.53 2.34; Ir(s) 0.85 -1.13 0.05; Ir(s) -1.28 0.61 0.05"}, "run_times": ["a search for a fragment's poses with the learned potential PET-MAD (75 atoms): 74 s on 16 vCPUs (AMD EPYC).", "relaxations with a learned potential, and not DFT (75 atoms): 10 s on one shared H100.", "rev-vdW-DF2 relaxation of a slab, 3 runs (72 to 75 atoms): 37 to 251 s each on 16 vCPUs (AMD EPYC, Intel Xeon).", "rev-vdW-DF2 single point on a slab, with a search for lower electronic states, 3 runs (72 to 75 atoms): 23 to 1,090 s each on 16 vCPUs (AMD EPYC, Intel Xeon).", "r²SCAN+rVV10 single point on a slab, with a search for lower electronic states, 2 runs (72 to 75 atoms): 120 to 348 s each on 16 vCPUs (AMD EPYC, Intel Xeon).", "optB88-vdW single point on a slab, with a search for lower electronic states, 2 runs (72 to 75 atoms): 48 to 49 s each on 16 vCPUs (AMD EPYC).", "RPBE single point on a slab, with a search for lower electronic states, 2 runs (72 to 75 atoms): 37 to 54 s each on 16 vCPUs (AMD EPYC, Intel Xeon).", "rev-vdW-DF2 force constants of an adsorbate by finite differences in the DFT code (75 atoms): 573 s on 16 vCPUs (Intel Xeon)."]}